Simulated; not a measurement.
{"material": "amorphous Al₅₉Si₄₁ oxide", "family": "silicate glasses and oxynitrides", "design": {"base": "Al", "second": "Si", "second_percent": 41, "third": null, "third_percent": 0, "fourth": null, "fourth_percent": 0, "nitrogen": 0}, "nominal_atomic_percent": {"Al": 21.81, "O": 63.03, "Si": 15.16}, "method": "The learned potential PET-MAD-S 1.6 cooled 6 melts of about 100 atoms (starting temperature 3800 to 4400 K) at 83 to 97 K/ps, with its pressure corrected to DFT's, to 45% of their starting temperature, and then to 300 K in a few ps. r²SCAN+rVV10 then relaxed each glass's atoms and volume at 0 K. Springs kept the hot anions from pairing. So fast a quench leaves more disorder than a real glass has, and the composition may really crystallise or unmix. VASP then calculated the cells in r²SCAN+rVV10 at one k-point, without spin. A cell counts as relaxed if no force is over 0.15 eV/Å. A learned potential proposes how the ions follow a strain or a field, and directions in which it slides are pinned. That can leave one cell's modulus a fifth too high. The moduli are Voigt's averages, an upper bound. Neighbours are counted within 1.32 times the cation's usual distance to its three nearest anions, and their means are over the cations. The mean bond length averages each kind of bond's median. The formation energy is from the elements' crystals and molecules, whose runs had their own cutoff and k-meshes, with no correction. The electrons' responses are plain r²SCAN's. The spectrum is of independent electrons on a finer mesh, with the empty bands raised by HSE06's shift. Tauc's line is fitted where α is 30,000 to 200,000 per cm, and no gap is given where it ends well below the cells' lowest transitions. The index is at 633 nm, from ε∞ in a finite field, with that spectrum's dispersion.", "check_against_measurements": {"summary": "Against measurements on dense films and bulk glasses of oxides and oxynitrides, this method's mean error, and its root-mean-square error in a change, were: density 1% low and 5% (45 cases); Young's modulus 18% low and 21% (29 cases); index 1% high and 3% (34 cases); dielectric constant κ 3% low and 37% (76 cases); Tauc gap 13% low and 23% (31 cases, and 1 with no value). Over amorphous materials of all sorts, they were 1% high and 2% for 50 bond lengths, and 1% high and 13% for 53 coordination numbers. No formation energy or thermal conductivity was compared.", "properties": {"density": {"bar": "met", "least_change_taken_as_resolved": "12%"}, "Young's modulus": {"bar": "missed, with an error in a change of 21% (23% among films), against a bar of 11% and 64% for predicting no change", "least_change_taken_as_resolved": "26%"}, "refractive index": {"bar": "missed, with an error in a change of 4.1% among films, against a bar of 3.5% and 19% for predicting no change", "least_change_taken_as_resolved": "7%"}, "dielectric constant κ": {"bar": "missed, with an error in a change of 37% (45% among films), against a bar of 15% and 90% for predicting no change", "least_change_taken_as_resolved": "57%"}, "Tauc gap": {"bar": "missed, with an error in a change of 23%, against a bar of 9% and 39% for predicting no change", "least_change_taken_as_resolved": "26%"}, "mean bond length": {"bar": "missed, with an error in a change of 2.7% among films, against a bar of 2% and 22% for predicting no change", "least_change_taken_as_resolved": "4%"}, "mean coordination number": {"bar": "missed, with an error in a change of 13% (15% among films), against a bar of 10% and 69% for predicting no change", "least_change_taken_as_resolved": "17%"}}}, "density_g_per_cm3": {"mean": 2.709, "standard_error": 0.033, "cells": 6}, "youngs_modulus_gpa": {"mean": 103.368, "standard_error": 5.081, "cells": 6}, "refractive_index": {"mean": 1.576, "standard_error": 0.006, "cells": 4}, "static_dielectric_constant": {"mean": 6.331, "standard_error": 0.205, "cells": 4}, "tauc_gap_ev": {"mean": 6.141, "standard_error": 0.072, "cells": 4}, "mean_coordination": {"mean": 4.265, "standard_error": 0.033, "cells": 6}, "mean_bond_length_angstrom": {"mean": 1.732, "standard_error": 0.004, "cells": 6}, "formation_energy_ev_per_atom": {"mean": -3.069, "standard_error": 0.005, "cells": 6}, "reuss_lower_bound_on_youngs_modulus_gpa": 95.051, "neighbours": {"Al": {"O": {"number": 4.447, "median_distance_angstrom": 1.8}}, "O": {"Al": {"number": 1.545, "median_distance_angstrom": 1.8}, "Si": {"number": 0.958, "median_distance_angstrom": 1.621}}, "Si": {"O": {"number": 4.0, "median_distance_angstrom": 1.621}}}, "spectrum": {"note": "Near and below the gap it includes the defect states that so fast a quench leaves.", "photon_energy_ev": [5.1, 5.6, 6.1, 6.6, 7.1, 7.6, 8.1, 8.6, 9.1], "epsilon_2": [0.0, 0.004, 0.011, 0.055, 0.144, 0.26, 0.458, 0.645, 0.821]}, "notes_on_the_results": {"remarks": ["HSE06's highest filled and lowest empty levels at Γ, which may be a defect's, lie 6.08, 5.48, 5.80, 4.96 eV apart in the cells. It puts the six levels on each side of the gap 1.14 eV further apart, on average, than r²SCAN does.", "Tauc's line is fitted to the cells' mean r²SCAN spectrum of independent electrons, raised by that much, where α is 30,000 to 200,000 cm⁻¹. α first reaches 10,000 cm⁻¹ at 6.55 eV and 100,000 cm⁻¹ at 8.10 eV.", "The cells' own indices are 1.578, 1.571, 1.592, 1.563, and those cells' mean density is 2.693 g/cm³."]}, "run_times": ["melt and quench on the learned potential PET-MAD-S 1.6 (with VASP's single points, to correct its pressure), 4 runs (100 atoms): 6,080 to 8,054 s each on 4 vCPUs (AMD EPYC).", "r²SCAN+rVV10 relaxation in VASP, 6 runs (100 to 103 atoms): 155 to 364 s each on 16 vCPUs (AMD EPYC).", "r²SCAN response to a field in VASP, 4 runs (100 to 103 atoms): 439 to 1,642 s each on 16 vCPUs (AMD EPYC, Intel Xeon).", "r²SCAN+rVV10 force constants in VASP, 4 runs (100 to 103 atoms): 349 to 525 s each on 16 vCPUs (AMD EPYC, Intel Xeon).", "r²SCAN+rVV10 elastic constants in VASP, 6 runs (100 to 103 atoms): 542 to 925 s each on 16 vCPUs (AMD EPYC).", "HSE06 levels in VASP, 4 runs (100 to 103 atoms): 79 to 111 s each on 16 vCPUs (AMD EPYC, Intel Xeon).", "r²SCAN optical spectrum in VASP, 4 runs (100 to 103 atoms): 299 to 485 s each on 16 vCPUs (AMD EPYC).", "melt and quench on the learned potential PET-MAD-S 1.6, 2 runs (100 to 103 atoms): 3,908 to 9,399 s each on 4 vCPUs (AMD EPYC, Intel Xeon)."]}